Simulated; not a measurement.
{"material": "amorphous Si₄₄Al₂₃B₁₉Ti₁₄ oxide", "family": "silicate glasses and oxynitrides", "design": {"base": "Si", "second": "Ti", "second_percent": 14, "third": "Al", "third_percent": 23, "fourth": "B", "fourth_percent": 19, "nitrogen": 0}, "nominal_atomic_percent": {"Al": 8.24, "B": 6.81, "O": 64.16, "Si": 15.77, "Ti": 5.02}, "method": "One cell of this glass, which learned potentials quenched from the melt and DFT then relaxed. One cell's values scatter about the glass's. Springs kept the hot anions from pairing. So fast a quench leaves more disorder than a real glass has, and the composition may really crystallise or unmix. VASP then calculated the cells in r²SCAN+rVV10 at one k-point, without spin. A cell counts as relaxed if no force is over 0.15 eV/Å. A learned potential proposes how the ions follow a strain or a field, and directions in which it slides are pinned. That can leave one cell's modulus a fifth too high. The moduli are Voigt's averages, an upper bound. Neighbours are counted within 1.32 times the cation's usual distance to its three nearest anions, and their means are over the cations. The mean bond length averages each kind of bond's median. The formation energy is from the elements' crystals and molecules, whose runs had their own cutoff and k-meshes, with no correction. The electrons' responses are plain r²SCAN's. The spectrum is of independent electrons on a finer mesh, with the empty bands raised by HSE06's shift. Tauc's line is fitted where α is 30,000 to 100,000 per cm, and no gap is given where it ends well below the cells' lowest transitions. The index is at 633 nm, from ε∞ in a finite field, with that spectrum's dispersion.", "check_against_measurements": {"summary": "Against measurements on dense films and bulk glasses of oxides and oxynitrides, this method's mean error, and its root-mean-square error in a change, were: density 1% low and 5% (45 cases); Young's modulus 18% low and 21% (29 cases); index 1% high and 3% (34 cases); dielectric constant κ 3% low and 37% (76 cases); Tauc gap 13% low and 23% (31 cases, and 1 with no value). Over amorphous materials of all sorts, they were 1% high and 2% for 50 bond lengths, and 1% high and 13% for 53 coordination numbers. No formation energy or thermal conductivity was compared.", "properties": {"density": {"bar": "met", "least_change_taken_as_resolved": "12%"}, "Young's modulus": {"bar": "missed, with an error in a change of 21% (23% among films), against a bar of 11% and 64% for predicting no change", "least_change_taken_as_resolved": "26%"}, "refractive index": {"bar": "missed, with an error in a change of 4.1% among films, against a bar of 3.5% and 19% for predicting no change", "least_change_taken_as_resolved": "7%"}, "dielectric constant κ": {"bar": "missed, with an error in a change of 37% (45% among films), against a bar of 15% and 90% for predicting no change", "least_change_taken_as_resolved": "57%"}, "Tauc gap": {"bar": "missed, with an error in a change of 23%, against a bar of 9% and 39% for predicting no change", "least_change_taken_as_resolved": "26%"}, "mean bond length": {"bar": "missed, with an error in a change of 2.7% among films, against a bar of 2% and 22% for predicting no change", "least_change_taken_as_resolved": "4%"}, "mean coordination number": {"bar": "missed, with an error in a change of 13% (15% among films), against a bar of 10% and 69% for predicting no change", "least_change_taken_as_resolved": "17%"}}}, "atoms_in_the_cell": {"Al": 8, "B": 6, "O": 63, "Si": 16, "Ti": 5}, "density_g_per_cm3": 2.523, "youngs_modulus_gpa": 62.227, "mean_coordination": 3.943, "mean_bond_length_angstrom": 1.65, "formation_energy_ev_per_atom": -2.952, "bulk_modulus_gpa": 42.632, "shear_modulus_gpa": 24.757, "failures": [], "structure_from_the_learned_potential": {"cubic_cell_side_angstrom": 10.959, "positions_angstrom": {"Al": [[5.388, 7.372, 6.611], [1.106, 2.954, 10.09], [9.86, 9.807, 2.949], [9.337, 10.653, 8.864], [7.825, 4.058, 8.781], [4.791, 9.029, 3.28], [4.343, 3.194, 5.139], [4.58, 10.169, 8.191]], "B": [[1.797, 9.623, 7.919], [9.155, 9.251, 5.425], [3.482, 0.517, 1.794], [2.893, 7.549, 4.877], [0.305, 8.484, 9.558], [2.805, 2.755, 1.209]], "O": [[2.566, 6.228, 8.926], [3.969, 7.323, 5.596], [3.113, 1.768, 2.118], [3.783, 3.468, 6.935], [9.782, 0.585, 2.82], [4.49, 4.357, 3.884], [10.841, 2.035, 10.857], [8.443, 2.227, 1.134], [6.174, 8.05, 3.512], [2.581, 2.479, 10.875], [6.59, 3.39, 7.752], [0.916, 4.65, 10.332], [5.762, 9.078, 7.227], [0.505, 9.121, 2.931], [0.49, 1.52, 6.059], [8.623, 5.393, 8.022], [3.062, 8.533, 3.812], [10.136, 10.178, 5.11], [2.746, 10.399, 2.217], [1.491, 9.001, 9.093], [8.138, 7.432, 10.426], [4.979, 0.884, 7.92], [5.067, 6.464, 8.016], [8.993, 0.279, 10.479], [6.89, 7.117, 5.784], [7.377, 1.308, 3.337], [6.988, 4.868, 10.304], [0.324, 7.219, 10.051], [7.692, 10.089, 8.621], [2.821, 2.293, 4.95], [3.04, 9.824, 7.493], [4.624, 9.705, 9.847], [0.317, 5.601, 7.983], [4.6, 0.298, 1.053], [10.103, 9.209, 9.539], [10.182, 5.944, 5.773], [8.878, 5.402, 1.123], [9.212, 3.279, 3.306], [5.672, 2.174, 5.352], [0.71, 10.03, 7.148], [5.315, 4.122, 1.305], [8.776, 2.85, 9.542], [9.744, 0.94, 7.804], [8.662, 8.67, 4.262], [7.239, 10.818, 5.96], [9.139, 9.068, 1.534], [4.484, 6.904, 10.551], [5.731, 2.468, 10.095], [1.034, 2.574, 8.26], [2.786, 4.031, 1.751], [6.492, 6.613, 1.24], [9.959, 3.522, 6.892], [4.708, 8.692, 1.437], [8.713, 8.935, 6.656], [1.63, 7.045, 4.981], [0.041, 5.579, 3.388], [1.396, 4.498, 5.509], [4.456, 4.496, 9.638], [5.028, 10.587, 3.939], [4.069, 6.282, 2.172], [1.716, 10.616, 4.707], [8.127, 6.134, 3.655], [6.778, 9.833, 0.461]], "Si": [[8.753, 1.82, 2.67], [7.402, 7.419, 4.305], [4.124, 6.062, 9.213], [5.593, 3.927, 10.7], [10.638, 2.165, 7.409], [5.197, 9.95, 0.327], [1.04, 5.908, 9.394], [1.892, 9.706, 3.384], [7.707, 6.128, 0.284], [4.145, 4.651, 2.364], [4.965, 7.075, 1.094], [9.955, 5.158, 7.189], [9.255, 1.888, 10.742], [0.603, 5.773, 4.898], [0.546, 10.846, 5.773], [7.304, 9.71, 7.124]], "Ti": [[9.33, 5.04, 2.861], [8.421, 9.224, 10.94], [2.051, 3.018, 6.297], [5.112, 2.619, 8.261], [6.296, 0.714, 4.632]]}}, "structure_relaxed_by_dft": {"cubic_cell_side_angstrom": 10.918, "positions_angstrom": {"Al": [[5.359, 7.326, 6.584], [1.095, 2.922, 10.052], [9.822, 9.765, 2.961], [9.264, 10.622, 8.826], [7.8, 4.052, 8.756], [4.781, 8.996, 3.279], [4.355, 3.185, 5.178], [4.561, 10.115, 8.151]], "B": [[1.789, 9.56, 7.847], [9.13, 9.192, 5.412], [3.447, 0.534, 1.765], [2.884, 7.541, 4.838], [0.289, 8.447, 9.525], [2.792, 2.78, 1.214]], "O": [[2.532, 6.144, 8.976], [3.976, 7.299, 5.531], [3.094, 1.789, 2.118], [3.769, 3.465, 6.943], [9.789, 0.586, 2.788], [4.463, 4.347, 3.917], [10.829, 1.948, 10.814], [8.444, 2.271, 1.136], [6.174, 8.039, 3.497], [2.592, 2.507, 10.826], [6.554, 3.38, 7.741], [0.805, 4.599, 10.31], [5.728, 9.015, 7.202], [0.487, 9.041, 2.913], [0.48, 1.529, 6.018], [8.567, 5.392, 7.979], [3.05, 8.523, 3.771], [10.08, 10.147, 5.061], [2.669, 10.38, 2.131], [1.474, 8.919, 9.009], [8.111, 7.41, 10.357], [4.938, 0.884, 7.912], [5.005, 6.414, 7.979], [8.903, 0.292, 10.436], [6.87, 7.066, 5.771], [7.376, 1.278, 3.302], [6.98, 4.844, 10.286], [0.291, 7.194, 10.06], [7.627, 10.058, 8.578], [2.828, 2.28, 4.969], [3.038, 9.759, 7.425], [4.587, 9.646, 9.804], [0.302, 5.617, 7.955], [4.569, 0.318, 1.026], [10.066, 9.209, 9.525], [10.14, 5.949, 5.73], [8.888, 5.384, 1.105], [9.215, 3.262, 3.334], [5.696, 2.171, 5.335], [0.71, 9.994, 7.076], [5.307, 4.107, 1.346], [8.794, 2.864, 9.497], [9.685, 0.934, 7.749], [8.647, 8.59, 4.258], [7.195, 10.705, 5.88], [9.083, 9.017, 1.56], [4.491, 6.854, 10.532], [5.755, 2.432, 10.101], [1.022, 2.559, 8.228], [2.771, 4.061, 1.754], [6.497, 6.597, 1.251], [9.93, 3.533, 6.844], [4.693, 8.674, 1.441], [8.706, 8.888, 6.655], [1.615, 7.062, 4.972], [0.072, 5.582, 3.341], [1.411, 4.509, 5.47], [4.469, 4.446, 9.63], [4.972, 10.585, 3.869], [4.079, 6.281, 2.207], [1.699, 10.598, 4.635], [8.088, 6.074, 3.632], [6.747, 9.796, 0.455]], "Si": [[8.759, 1.822, 2.665], [7.385, 7.367, 4.288], [4.101, 6.009, 9.206], [5.605, 3.894, 10.707], [10.579, 2.166, 7.37], [5.167, 9.92, 0.32], [0.987, 5.874, 9.398], [1.871, 9.668, 3.318], [7.705, 6.114, 0.286], [4.132, 4.652, 2.395], [4.967, 7.059, 1.113], [9.906, 5.169, 7.152], [9.234, 1.882, 10.704], [0.608, 5.782, 4.86], [0.54, 10.821, 5.709], [7.27, 9.64, 7.083]], "Ti": [[9.324, 5.015, 2.844], [8.391, 9.183, 0.0], [2.038, 3.032, 6.287], [5.088, 2.61, 8.293], [6.268, 0.705, 4.58]]}}, "run_times": ["melt and quench on the learned potential PET-MAD-S 1.6 (with VASP's single points, to correct its pressure), 6 runs (98 to 103 atoms): 3,855 to 8,782 s each on 4 vCPUs (AMD EPYC, Intel Xeon).", "r²SCAN+rVV10 relaxation in VASP, 6 runs (98 to 103 atoms): 429 to 1,580 s each on 16 vCPUs (AMD EPYC, Intel Xeon).", "r²SCAN response to a field in VASP, 4 runs (98 to 103 atoms): 980 to 2,614 s each on 16 vCPUs (AMD EPYC, Intel Xeon).", "r²SCAN response to a field in VASP (again, by damped steps, as the Born charges had missed their sum rule), 2 runs (103 atoms): 2,410 to 2,687 s each on 16 vCPUs (AMD EPYC).", "r²SCAN+rVV10 force constants in VASP, 4 runs (98 to 103 atoms): 502 to 852 s each on 16 vCPUs (AMD EPYC, Intel Xeon).", "r²SCAN+rVV10 elastic constants in VASP, 6 runs (98 to 103 atoms): 910 to 1,403 s each on 16 vCPUs (AMD EPYC, Intel Xeon).", "HSE06 levels in VASP, 4 runs (98 to 103 atoms): 113 to 242 s each on 16 vCPUs (AMD EPYC).", "r²SCAN optical spectrum in VASP, 4 runs (98 to 103 atoms): 611 to 770 s each on 16 vCPUs (AMD EPYC)."]}